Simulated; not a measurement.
{"step": "CH3CH2CH2C* → CH3CH2CHC* + H*", "face": "θ-CuAl₂(101)", "about": "Part of a network of reactions for the thermal atomic layer deposition of CuAl2 on itself. The slab was cut from the crystal at rev-vdW-DF2's lattice (a = 6.044, c = 4.870 Å), and is 6.3 Å thick, with its lowest 42% of atoms held and Al and Cu outermost. In rev-vdW-DF2 its surface energy is 20% above that of the lowest face that was tried, (001), at chemical potentials midway between those of the film's equilibria with its two neighbouring solids. In rev-vdW-DF2's tests of this slab with Cl, CO and an adatom, a finer k-mesh than the energies' moved an energy of adsorption by up to 0.03 eV (2.5%), a wider cell (where the site was the same) by 0.01 eV (1.1%), and more held layers by 0.11 eV (10.4%), where the percentages are of those energies' mean size. By rev-vdW-DF2's static energies this ending would take up more Al even at the film's Al-poor limit, so a lone fragment here binds to a face that would probably be partly covered. The film is taken to be this form of the crystal, though it may grow in another, or be amorphous.", "method": "Plane-wave PAW DFT in our DFT code. rev-vdW-DF2 made the structures and vibrations, from starts that learned potentials proposed, and r²SCAN+rVV10, optB88-vdW and RPBE are single points on those structures. optB88-vdW is close kin to rev-vdW-DF2, so their agreement shows little, and RPBE has no dispersion, so it binds large fragments too weakly. A star marks what is adsorbed. Each fragment is alone in its cell on a clean face, where a film that grows is crowded and rough. Energies are electronic, with no zero-point energy unless they say so. The slab is Al48Cu24, with its lowest 30 atoms held, in a cell of 1.41 nm² by 25 Å, with a dipole correction. Its k-mesh is 2×2 shifted for structures and 3×3 shifted for energies, which are extrapolated from a Gaussian smearing of 0.2 eV. Each energy had a search for lower electronic states. rev-vdW-DF2's also tested for a magnet, and the other methods have spin only where it found one. Wavenumbers are with the slab held still, so by the reduced mass the stretch of a bond to one of its atoms is too low, by up to about half where that atom is much the lighter. Reactants and products are each at their lowest found, and apart, from runs that aren't among those timed here. Atoms count as bonded within 1.22 times the sum of their covalent radii plus 0.1 Å, and hollows of different stacking aren't told apart.", "search": "The learned potential PET-MAD began 18 scans and 40 guesses with the bonds half made, and refined the lowest, which it also tried at 24 other places. Another learned potential climbed from 32 copies of the lowest tops. DFT tried 4 of the lowest paths, and a lower one may exist. Moves between sites and conformers are taken to be faster than the step. One calculator jumped between all these structures, which is the likely cause of any warning on its trajectory's energy.", "known_errors": ["Against 15 barriers of small molecules on Ru, Rh, Ir and NiAl, derived from measurements (three are those of functionals that match molecular beams, one of them RPBE), the mean absolute error was 0.41 eV (46% of the mean size) in rev-vdW-DF2, 0.50 (55%) in r²SCAN+rVV10, 0.35 (39%) in optB88-vdW and 0.16 (18%) in RPBE. On average rev-vdW-DF2 put the 7 from the gas 0.56 eV (77%) too low, the 5 splittings on the surface 0.29 eV (31%) too low and the 3 recombinations 0.28 eV (22%) too high. In rev-vdW-DF2, 29 differences between them of over 0.2 eV (0.87 on average) were 58% off, and 86% had the right sign. So rev-vdW-DF2 missed our pass mark (0.2 eV and 25%, with differences under 50% off and 85% right in sign). RPBE met it. Trends between faces are barely tested. No measured case had a halogen, a precursor or a large ligand, or was on Mo or a silicide.", "A random 162 steps were searched again on PET-MAD alone, about three times as hard and from another seed. In rev-vdW-DF2 its top was over 0.1 eV lower (about 14% of a typical barrier) in 24, and that much higher in 11. Only 10 of the lower ones were converged saddles that lead to the products, and those were at most 0.5 eV lower.", "As a test of the program alone, VASP made r²SCAN+rVV10 single points on the same structures for 1099 steps of smaller fragments without spin. Its barriers differed from our DFT code's by a mean 0.004 eV (0.6% of their mean size), and by at most 0.03."], "outcome": "The top is a saddle that was converged on DFT's forces, with a negative curvature along its mode. DFT relaxations from its two sides gave the structures before and after it. Those could stop at 0.05 eV/Å, so either may be a shelf and no true minimum.", "top_above_the_reactants_eV": {"rev-vdW-DF2": 0.94, "r²SCAN+rVV10": 0.82, "optB88-vdW": 1.0, "RPBE": 1.03, "range": "0.21 eV, 22% of their mean size (0.18 eV without RPBE)"}, "reaction_energy_eV": {"rev-vdW-DF2": 0.0, "r²SCAN+rVV10": -0.04, "optB88-vdW": -0.02, "RPBE": 0.06, "range": "0.10 eV, of values near zero (0.04 eV without RPBE)", "signs": "differ, but only by RPBE's"}, "rates": {"about": "By transition-state theory, at kT/h over the highest in free energy of the top and the two sides, with no tunnelling, diffusion or count of equivalent paths. Where two fragments meet, a constant is per site, and is to be multiplied by both coverages. The adsorbate's atoms vibrate harmonically on a rigid slab, with imaginary modes and those under 50 cm⁻¹ raised to that, which understates the entropy of what is loosely bound.", "°C": [200, 300, 400], "forward": {"rev-vdW-DF2_zero_point_change_to_the_top_eV": -0.15, "rev-vdW-DF2_prefactor_over_the_top_at_300_°C_per_s": "4.5e+12", "log10_rate_constant_per_s": {"rev-vdW-DF2": [4.2, 5.7, 6.8], "r²SCAN+rVV10": [5.5, 6.8, 7.8], "optB88-vdW": [3.6, 5.2, 6.4], "RPBE": [3.3, 4.9, 6.1], "range": [2.2, 1.9, 1.7], "range_without_RPBE": [1.9, 1.6, 1.4]}}, "backward": {"rev-vdW-DF2_zero_point_change_to_the_top_eV": -0.02, "rev-vdW-DF2_prefactor_over_the_top_at_300_°C_per_s": "4.6e+12", "log10_rate_constant_per_s": {"rev-vdW-DF2": [2.8, 4.5, 5.8], "r²SCAN+rVV10": [3.6, 5.2, 6.4], "optB88-vdW": [1.9, 3.8, 5.1], "RPBE": [2.5, 4.3, 5.5], "range": [1.7, 1.4, 1.3], "range_without_RPBE": [1.7, 1.4, 1.3]}}}, "in_rev-vdW-DF2": {"apart": {"CH3CH2CH2C*": "C to 2 Al and 1 Cu", "CH3CH2CHC*": "C to 2 Al and 1 Cu; C to 1 Cu", "H*": "H to 1 Al and 1 Cu"}, "along_the_path": {"before": {"eV_against_the_top_on_the_structures_mesh": -0.91, "parting_C2–H4_Å": 1.11, "bonded": "C to 2 Al and 1 Cu"}, "top": {"eV_against_the_top_on_the_structures_mesh": 0.0, "parting_C2–H4_Å": 1.51, "bonded": "C to 2 Al and 1 Cu; C to 1 Cu; H to 1 Cu"}, "after": {"eV_against_the_top_on_the_structures_mesh": -0.48, "parting_C2–H4_Å": 2.58, "bonded": "C to 2 Al and 1 Cu; C to 1 Cu; H to 1 Al and 1 Cu"}}, "at_the_top": {"bonds_to_the_slab_Å": {"C1–Al(s)": [1.96, 1.98], "C1–Cu(s)": [2.01], "C2–Cu(s)": [2.23], "H4–Cu(s)": [1.69]}, "own_bonds_Å": {"C1–C2": 1.44, "C2–C5": 1.52, "C5–C8": 1.53}, "bader_charge_e": -1.72, "bader_charges_e": {"C1": -1.52, "C2": -0.06, "C5": 0.06, "C8": 0.03}, "work_function_eV": {"clean": 4.6, "with_it": 4.15}, "d_band_centre_of_the_bonded_atoms_when_clean_eV": -3.3, "largest_move_of_a_slab_atom_Å": 0.27, "wavenumbers_cm-1": "1003i 45 76 111 205 234 264 349 459 484 594 682 795 866 1007 1044 1086 1094 1196 1235 1273 1327 1366 1398 1412 1446 1447 2912 2924 2936 2946 2999 3017", "structure_Å": "C1 0.00 0.00 0.80; C2 -0.37 0.98 1.79; H3 -1.41 0.92 2.15; H4 -0.69 2.30 1.14; C5 0.61 1.43 2.86; H6 0.67 0.60 3.59; H7 1.62 1.51 2.41; C8 0.23 2.73 3.57; H9 -0.79 2.67 3.98; H10 0.27 3.58 2.88; H11 0.91 2.94 4.40; Al(s) -1.07 -1.01 -0.52; Cu(s) -0.02 1.69 -0.29; Al(s) 1.73 -0.51 0.04"}}, "run_times": ["a search for a fragment's poses with the learned potential PET-MAD (83 atoms): 617 s on 16 vCPUs (Intel Xeon).", "a search for a step's saddles with the learned potential PET-MAD (83 atoms): 1,083 s on 16 vCPUs (AMD EPYC).", "rev-vdW-DF2 search for a saddle and its ends in our DFT code, with the learned potential PET-MAD choosing the steps, 2 runs (83 atoms): 584 to 891 s each on 16 vCPUs (AMD EPYC).", "rev-vdW-DF2 relaxation of a slab in our DFT code (72 atoms): 53 s on 16 vCPUs (Intel Xeon).", "rev-vdW-DF2 single point on a slab in our DFT code, with a search for lower electronic states, 3 runs (72 to 83 atoms): 18 to 479 s each on 16 vCPUs (AMD EPYC, Intel Xeon).", "r²SCAN+rVV10 single point on a slab in our DFT code, with a search for lower electronic states, 2 runs (72 to 83 atoms): 200 to 322 s each on 16 vCPUs (Intel Xeon).", "optB88-vdW single point on a slab in our DFT code, with a search for lower electronic states, 2 runs (72 to 83 atoms): 32 to 49 s each on 16 vCPUs (AMD EPYC, Intel Xeon).", "RPBE single point on a slab in our DFT code, with a search for lower electronic states, 2 runs (72 to 83 atoms): 27 to 60 s each on 16 vCPUs (AMD EPYC).", "searches for saddles and their ends with a learned potential, and not DFT (83 atoms): 19 s on one shared H100.", "rev-vdW-DF2 force constants of an adsorbate by finite differences in our DFT code, 2 runs (83 atoms): 1,188 to 2,151 s each on 16 vCPUs (Intel Xeon)."]}